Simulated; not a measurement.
{"formula": "SrCrF5", "space_group": "C2/c", "property": "altermagnetism and spin splitting", "method": {"name": "r²SCAN+U (U = 1 eV on Cr)", "program": "dft", "known_error": "Its classing of a given order agreed with a second analysis for all 137 antiferromagnets in our tests, and r²SCAN overstated the largest splitting by 40% in the one metal that we set against photoemission (Yang et al., arXiv:2405.12575)."}, "notes": ["These values belong to the calculated collinear order, which may well not be the real one, and another order would have others.", "A mean splitting is over a k-mesh with points where symmetry allows no splitting, which in our tests made it typically 5% too low, and can hide most of a small one.", "The remaining notes are on the crystal's structure and ground state.", "In our tests on five chlorides and bromides, the gap in r²SCAN with a U was up to 1.5 eV too narrow. We have tested no fluoride, whose gap may be several eV too narrow.", "r²SCAN+U can choose the wrong magnetic order, or give one to a crystal that really has none."], "caution": "Some of these results are doubtful; see the notes after them.", "structure": {"cell": {"a": 9.304, "b": 6.719, "c": 7.722, "beta": 114.6}, "sites": [["Sr", "4e", 0, 0.4531, 0.25], ["Cr", "4a", 0, 0, 0], ["F", "4e", 0, 0.0628, 0.25], ["F", "8f", 0.0124, 0.282, 0.9723], ["F", "8f", 0.2209, 0.0203, 0.613]], "relaxed_in": "r²SCAN+U (U = 1 eV on Cr)", "starting_structure": "a calculated one from the Alexandria database"}, "values": {"is_altermagnet": true, "largest_spin_moment_within_a_sphere_μB": 2.37, "wave_type": "d", "mean_splitting_in_the_top_1_eV_of_filled_states_eV": 0.01, "mean_splitting_in_the_bottom_1_eV_of_empty_states_eV": 0.002, "largest_splitting_in_those_filled_states_eV": 0.058, "is_clearly_below_other_sorts_of_order": false, "best_other_order_less_best_altermagnet_meV_per_magnetic_atom": 0.0}, "ground_state": {"method": "r²SCAN+U", "program": "dft", "energy_above_hull_meV_per_atom": 25, "magnetic_order": "antiferromagnetic"}, "notes_on_the_results": {"notes": ["In the calculated order, spins are opposed in all of the Cr–Cr pairs at 3.86 Å. The real crystal's pattern can be another.", "It is an altermagnet, of d-wave type. No translation or inversion takes one spin's atoms to the other's, but a twofold rotation does. So the two spins' bands are split, with a sign that changes across two surfaces through Γ. Of the orders that were searched, the best that isn't an altermagnet lies within 0.5 meV per Cr of it, which is too close to rank. That compares the best order of each sort on the structure and k-points of the search's rougher runs, and so leaves out what each gains by relaxing. The two oppose about the same shares of the near pairs of spins, so a list of orders by those shares may show them as one. An order that alternates from cell to cell is no altermagnet. For each of the 5 distinct ways to double the cell, the one that is most like this order was also run, with no atom moved from this order's own relaxed structure. The lowest of those, which alternates across the (100) planes, lies within 0.5 meV per Cr of it, which is too close to rank. The energy that is given for the best other order counts the lowest of the doubled cells too.", "The splittings leave out spin–orbit coupling, and are between each band and the same band of the other spin at its k-point. The largest splitting found in the top 1 eV of the filled states is 0.058 eV, between −0.08 and −0.03 eV from the valence top, at the zone-boundary point k = (0.5, 0.5, 0). Bands are paired in order of energy, which understates a splitting where they cross. Here k is in the reciprocal axes of the conventional cell.", "The remaining notes are on the crystal's structure and ground state.", "The crystal lies 25 meV per atom above another structure of this formula, one built by analogy with a form of BaCrF₅, in space group P2_12_12_1.", "In rougher runs, whose k-points may differ, another magnetic order has nearly the lowest one's energy, and a gap in r²SCAN+U that is about 0.4 eV narrower."]}, "run_times": {"this_property": ["r²SCAN+U single point, 6 runs (spin-polarised): from 13 s (14 atoms, 96 k-points) to 29 s (28 atoms, 48 k-points) on 16 vCPUs (AMD EPYC), summing to 1.9 min."]}}